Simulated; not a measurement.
{"formula": "BaSn4Bi2", "space_group": "C2/m", "property": "Bader charges", "method": {"name": "r²SCAN+rVV10, with Bader's analysis of the density", "program": "our DFT code", "known_error": "In our tests on over 100 crystals, our DFT code's and VASP's mean charges of an element differed by 0.01 e in the median, and by about 0.3 e at most, in perchlorates, where our DFT code's match a calculation with all the electrons."}, "notes": ["Sites are numbered by element in the order of the structure's list, and are given only where an element's atoms differ by 0.05 e or more.", "A Bader charge is not an oxidation state: in a salt it's usually smaller, and in an alloy it also counts how the atoms share the space.", "Our own script averages the atoms' charges, and gives any maximum of the density on a bond between two like atoms of a non-metal or metalloid to those atoms.", "Electrons between the atoms, as in an electride, count as an atom's unless the density has a maximum there.", "The values leave out spin–orbit coupling."], "structure": {"cell": {"a": 12.633, "b": 4.338, "c": 8.152, "beta": 104.61}, "sites": [["Ba", "2a", 0, 0, 0], ["Sn", "4i", 0.1486, 0, 0.4496], ["Sn", "4i", 0.4405, 0, 0.3188], ["Bi", "4i", 0.255, 0, 0.8462]], "relaxed_in": "r²SCAN+rVV10", "starting_structure": "a calculated one from the Alexandria database"}, "values": {"mean_charges_e": {"Ba": 1.17, "Sn": -0.11, "Bi": -0.36}, "charges_of_unlike_sites_e": {"Sn1": -0.04, "Sn2": -0.19}, "mean_basin_volumes_Å3": {"Ba": 28.1, "Sn": 29.6, "Bi": 34.8}}, "ground_state": {"method": "r²SCAN+rVV10", "program": "our DFT code", "energy_above_hull_meV_per_atom": 140, "magnetic_order": "none"}, "run_times": {"this_property": ["Our DFT code, r²SCAN+rVV10 single point with Bader charges (7 atoms, 480 k-points): 13 s on 16 vCPUs (AMD EPYC)."]}}